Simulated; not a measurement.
{"formula": "SrAg2ZnGa", "space_group": "Imm2", "property": "electric field gradients and quadrupole couplings", "method": {"name": "r²SCAN", "program": "dft", "known_error": "In our tests on 74 crystals, 83 quadrupole couplings of various elements lay typically 10% from the measured ones, and within 25% four times in five, though small ones can be far off."}, "notes": ["The gradients are for atoms at rest. Vzz is the tensor's principal value of largest size. A coupling is the size of eQVzz/h, for the isotope's tabulated quadrupole moment Q (Stone, IAEA, INDC(NDS)-0833, 2021). A site's number counts its element's sites in the structure's order."], "caution": "Some of these results are doubtful; see the notes after them.", "structure": {"cell": {"a": 4.473, "b": 4.478, "c": 10.904}, "sites": [["Sr", "2a", 0, 0, 0], ["Ag", "2a", 0, 0, 0.387], ["Ag", "2b", 0, 0.5, 0.242], ["Zn", "2a", 0, 0, 0.6243], ["Ga", "2b", 0, 0.5, 0.7481]], "relaxed_in": "r²SCAN", "starting_structure": "a calculated one from the Alexandria database"}, "values": {"sites": {"Sr": {"Vzz_1e21_V_per_m2": -1.17, "asymmetry": 0.7, "isotope": "87Sr", "quadrupole_coupling_size_MHz": 8.62, "highest_NQR_line_MHz": 1.38}, "Ag1": {"Vzz_1e21_V_per_m2": 5.38, "asymmetry": 0.67}, "Ag2": {"Vzz_1e21_V_per_m2": 5.74, "asymmetry": 0.07}, "Zn": {"Vzz_1e21_V_per_m2": 1.88, "asymmetry": 0.24, "isotope": "67Zn", "quadrupole_coupling_size_MHz": 5.56, "highest_NQR_line_MHz": 1.65}, "Ga": {"Vzz_1e21_V_per_m2": 2.9, "asymmetry": 0.86, "Vzz_axis": "along a", "isotope": "69Ga", "quadrupole_coupling_size_MHz": 12.0, "highest_NQR_line_MHz": 6.69}}}, "ground_state": {"method": "r²SCAN", "program": "dft", "energy_above_hull_meV_per_atom": 69, "magnetic_order": "none"}, "notes_on_the_results": {"notes": ["By Löwdin's projections, Ga's p orbital along the axis of Vzz holds 0.87 electrons, and the two across it 0.98 each on average. These counts move charge from anions to cations, so they compare only between sites with like neighbours, and to about 0.03 electron. In our tests an imbalance of under 0.2 electron followed the gradient poorly.", "At Sr, Ag1, Ag2 and Zn, a coarser mesh of k-points may change the gradient by up to a quarter, or by 0.04 × 10²¹ V/m² where it is small.", "Where the asymmetry is near 1, Vzz's sign and axis say little."]}, "run_times": {"this_property": ["r²SCAN single point with electric field gradients (5 atoms, 3,888 k-points): 14 s on 16 vCPUs (AMD EPYC).", "r²SCAN single point with electric field gradients (5 atoms, 1,600 k-points): 35 s on 4 vCPUs (AMD EPYC).", "r²SCAN single point (5 atoms, 864 k-points): 41 s on 4 vCPUs (AMD EPYC).", "Together these used 8.8 vCPU-minutes."]}}